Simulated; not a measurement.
{"formula": "VOF3", "space_group": "Cm", "property": "electric field gradients and quadrupole couplings", "method": {"name": "r²SCAN+rVV10", "program": "dft", "known_error": "In our tests on 74 crystals, 83 quadrupole couplings of various elements lay typically 10% from the measured ones, and within 25% four times in five, though small ones can be far off."}, "notes": ["The gradients are for atoms at rest. Vzz is the tensor's principal value of largest size. A coupling is the size of eQVzz/h, for the isotope's tabulated quadrupole moment Q (Stone, IAEA, INDC(NDS)-0833, 2021). A site's number counts its element's sites in the structure's order.", "The remaining notes are on the crystal's structure and ground state.", "In our tests on thirteen oxides of pentavalent V, the gap in r²SCAN was from 13% narrower than the measured one to 30% wider, and more often wider."], "caution": "Some of these results are doubtful; see the notes after them.", "structure": {"cell": {"a": 5.573, "b": 7.812, "c": 11.139, "beta": 92.6}, "sites": [["V", "2a", 0, 0, 0], ["V", "2a", 0.0258, 0, 0.4954], ["V", "2a", 0.4433, 0, 0.2475], ["V", "2a", 0.5246, 0, 0.7476], ["O", "2a", 0.2007, 0, 0.9066], ["O", "2a", 0.2241, 0, 0.149], ["O", "2a", 0.2244, 0, 0.3962], ["O", "2a", 0.7372, 0, 0.6603], ["F", "2a", 0.2615, 0, 0.6424], ["F", "2a", 0.6948, 0, 0.1599], ["F", "2a", 0.7225, 0, 0.9015], ["F", "2a", 0.7558, 0, 0.4082], ["F", "4b", 0.0048, 0.2129, 0.5382], ["F", "4b", 0.4555, 0.2864, 0.0379], ["F", "4b", 0.4736, 0.2126, 0.2907], ["F", "4b", 0.4784, 0.2131, 0.7853]], "relaxed_in": "r²SCAN+rVV10", "starting_structure": "a calculated one from the Materials Project"}, "values": {"sites": {"V1": {"Vzz_1e21_V_per_m2": 8.98, "asymmetry": 0.74, "Vzz_axis": "at 88° to its shortest bond (to O)", "isotope": "51V", "quadrupole_coupling_size_MHz": 11.3, "highest_NQR_line_MHz": 2.28}, "V2": {"Vzz_1e21_V_per_m2": -7.87, "asymmetry": 0.86, "Vzz_axis": "along b", "isotope": "51V", "quadrupole_coupling_size_MHz": 9.9, "highest_NQR_line_MHz": 1.95}, "V3": {"Vzz_1e21_V_per_m2": -7.48, "asymmetry": 0.67, "Vzz_axis": "along b", "isotope": "51V", "quadrupole_coupling_size_MHz": 9.4, "highest_NQR_line_MHz": 1.92}, "V4": {"Vzz_1e21_V_per_m2": 9.18, "asymmetry": 0.73, "Vzz_axis": "at 87° to its shortest bond (to O)", "isotope": "51V", "quadrupole_coupling_size_MHz": 11.5, "highest_NQR_line_MHz": 2.33}, "O1": {"Vzz_1e21_V_per_m2": 4.13, "asymmetry": 0.74, "isotope": "17O", "quadrupole_coupling_size_MHz": 2.56, "highest_NQR_line_MHz": 0.706}, "O2": {"Vzz_1e21_V_per_m2": -3.94, "asymmetry": 0.54, "isotope": "17O", "quadrupole_coupling_size_MHz": 2.44, "highest_NQR_line_MHz": 0.697}, "O3": {"Vzz_1e21_V_per_m2": -3.92, "asymmetry": 0.4, "isotope": "17O", "quadrupole_coupling_size_MHz": 2.43, "highest_NQR_line_MHz": 0.706}, "O4": {"Vzz_1e21_V_per_m2": -3.49, "asymmetry": 0.95, "isotope": "17O", "quadrupole_coupling_size_MHz": 2.16, "highest_NQR_line_MHz": 0.576}, "F1": {"Vzz_1e21_V_per_m2": 13.8, "asymmetry": 0.12}, "F2": {"Vzz_1e21_V_per_m2": 9.78, "asymmetry": 0.03}, "F3": {"Vzz_1e21_V_per_m2": 13.6, "asymmetry": 0.15}, "F4": {"Vzz_1e21_V_per_m2": 10.5, "asymmetry": 0.03}, "F5": {"Vzz_1e21_V_per_m2": 8.57, "asymmetry": 0.46}, "F6": {"Vzz_1e21_V_per_m2": 7.69, "asymmetry": 0.8}, "F7": {"Vzz_1e21_V_per_m2": 8.66, "asymmetry": 0.38}, "F8": {"Vzz_1e21_V_per_m2": 7.86, "asymmetry": 0.74}}}, "ground_state": {"method": "r²SCAN+rVV10", "program": "dft", "energy_above_hull_meV_per_atom": 15, "magnetic_order": "none"}, "notes_on_the_results": {"notes": ["By Löwdin's projections, V1's d orbitals hold 3.09 electrons, and dxy + dx²−y² − (dxz + dyz)/2 − dz² is +0.28, with z along the axis of Vzz; V2's d orbitals hold 3.04 electrons, and dxy + dx²−y² − (dxz + dyz)/2 − dz² is +0.05, with z along the axis of Vzz; V4's d orbitals hold 3.07 electrons, and dxy + dx²−y² − (dxz + dyz)/2 − dz² is +0.30, with z along the axis of Vzz. These counts move charge from anions to cations, so they compare only between sites with like neighbours, and to about 0.03 electron. A positive imbalance makes Vzz more positive, but uneven p orbitals, which aren't counted, often outweigh it.", "Where the asymmetry is near 1, Vzz's sign and axis say little.", "The remaining notes are on the crystal's structure and ground state.", "The crystal's relaxation began in space group P1 with 20 atoms in the primitive cell, and ended within 0.03 Å of the higher symmetry of space group Cm.", "The crystal lies 15 meV per atom above another structure of this formula, one from our own calculations in space group P2_1/c."]}, "run_times": {"this_property": ["r²SCAN+rVV10 single point with electric field gradients (20 atoms, 192 k-points): 34 s on 16 vCPUs (AMD EPYC).", "r²SCAN+rVV10 single point (20 atoms, 192 k-points): 45 s on 16 vCPUs (AMD EPYC).", "Together these used 21 vCPU-minutes."]}}